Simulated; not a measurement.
{"formula": "SrMg5Si3", "space_group": "Cmcm", "property": "band gap", "method": {"name": "HSE06, without phonons or spin–orbit coupling", "program": "dft", "known_error": "In our tests HSE06 closed several narrow gaps, of up to 0.3 eV, and an optical one of 0.75 eV. A zero can also be false where the real crystal has a lower symmetry."}, "caution": "The crystal's structure or ground state is in some doubt; see the notes after the results.", "structure": {"cell": {"a": 4.392, "b": 14.542, "c": 12.756}, "sites": [["Sr", "4c", 0, 0.1438, 0.25], ["Mg", "4a", 0, 0, 0], ["Mg", "8f", 0, 0.1943, 0.5648], ["Mg", "8f", 0, 0.4494, 0.1394], ["Si", "4c", 0, 0.9066, 0.25], ["Si", "8f", 0, 0.3765, 0.5541]], "relaxed_in": "r²SCAN", "starting_structure": "a calculated one from the Alexandria database"}, "values": {"band_gap_eV": 0.0}, "ground_state": {"method": "r²SCAN", "program": "dft", "energy_above_hull_meV_per_atom": 65, "band_gap_eV": 0.0, "magnetic_order": "none"}, "notes_on_the_results": {"notes": ["The bands touch, cross or nearly do, so any gap is under 0.05 eV.", "The band edges aren't followed once the gap has closed, so how far the bands overlap or have crossed is unknown.", "The remaining notes are on the crystal's structure and ground state.", "The ground state's bands, in r²SCAN, touch or overlap only slightly, and that functional can close a real gap."]}, "run_times": {"this_property": ["HSE06 single point with band energies (18 atoms, 48 k-points, bands at 1 k-point): 23 s on 32 vCPUs (AMD EPYC)."]}}